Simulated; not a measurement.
{"series": "dissociative adsorption, as the cover of the other sites changes (reaction: NH₃(g) → NH₂* + H*; crystal: Si; face: (001)-2×1 with rebonded SB steps; at two neighbouring rebonded atoms at a step's foot (bare Si and bare Si))", "what_changes": "the cover of the other sites", "about": "These values are gathered from the members' own records, and the series may have further members that aren't given here. A pair of members is compared in the methods that have both. The methods disagree on it if two put it in opposite orders, each by more than any stated margin, and it's otherwise too close to tell if one is within that margin. Signs are counted likewise. A percentage is null where the mean size is within the margin. Agreement between methods doesn't show that they're right.", "quantities": [{"quantity": "the barrier from the lowest earlier minimum on the surface to the saddle, in eV", "methods_and_checks": ["Plane-wave PAW DFT on slabs in the DFT code, with no zero-point terms. A learned potential proposed the structures, r²SCAN+rVV10 converged them, and any other method is a single point on those. This sort of step missed our check against measurements. Against 3 measured activation energies of hydrides' and HCl's sticking on Si(001) and Ge(001), with zero-point terms added and the lowest of our mechanisms for each, r²SCAN+rVV10 was off by 0.33 eV on average (98% of their mean size), and too low in each. On the same structures the error was 0.26 eV (77%) in HSE06-D3(BJ), 0.21 eV (62%) in rev-vdW-DF2, 0.19 eV (57%) in RPBE. An apparent activation energy of sticking is only a rough measure of the saddle's energy from the gas. RPBE has no dispersion term, so can put a state that dispersion binds, as it does a large adsorbed molecule, far too high. The methods' agreement is therefore also counted without it."], "members": [{"member": "H", "r²SCAN+rVV10": 0.35, "HSE06-D3(BJ)": 0.44, "rev-vdW-DF2": 0.36, "RPBE": 0.39}, {"member": "none", "note": "Its own record lists a doubt.", "r²SCAN+rVV10": 0.62, "HSE06-D3(BJ)": 0.78, "rev-vdW-DF2": 0.68, "RPBE": 0.74}], "agreement": {"margin": 0.03, "all methods but RPBE": {"on_each_member's_sign": {"agree": 2, "disagree": 0}, "on_each_pair's_order": {"agree": 1, "disagree": 0}}, "all methods": {"on_each_member's_sign": {"agree": 2, "disagree": 0}, "on_each_pair's_order": {"agree": 1, "disagree": 0}}, "HSE06-D3(BJ) against r²SCAN+rVV10": {"on_each_member's_sign": {"agree": 2, "disagree": 0}, "on_each_pair's_order": {"agree": 1, "disagree": 0}, "mean_difference": 0.125, "mean_absolute_difference_as_percent_of_the_mean_size": 25.8, "mean_absolute_difference_in_changes_between_members_as_percent_of_their_mean_size": 25.9}, "rev-vdW-DF2 against r²SCAN+rVV10": {"on_each_member's_sign": {"agree": 2, "disagree": 0}, "on_each_pair's_order": {"agree": 1, "disagree": 0}, "mean_difference": 0.035, "mean_absolute_difference_as_percent_of_the_mean_size": 7.2, "mean_absolute_difference_in_changes_between_members_as_percent_of_their_mean_size": 18.5}, "RPBE against r²SCAN+rVV10": {"on_each_member's_sign": {"agree": 2, "disagree": 0}, "on_each_pair's_order": {"agree": 1, "disagree": 0}, "mean_difference": 0.08, "mean_absolute_difference_as_percent_of_the_mean_size": 16.5, "mean_absolute_difference_in_changes_between_members_as_percent_of_their_mean_size": 29.6}}}, {"quantity": "the largest rise on the whole way from the reactants to the products, any desorption included, in eV", "methods_and_checks": ["Plane-wave PAW DFT on slabs in the DFT code, with no zero-point terms. A learned potential proposed the structures, r²SCAN+rVV10 converged them, and any other method is a single point on those. This sort of step missed our check against measurements. Against 3 measured activation energies of hydrides' and HCl's sticking on Si(001) and Ge(001), with zero-point terms added and the lowest of our mechanisms for each, r²SCAN+rVV10 was off by 0.33 eV on average (98% of their mean size), and too low in each. On the same structures the error was 0.26 eV (77%) in HSE06-D3(BJ), 0.21 eV (62%) in rev-vdW-DF2, 0.19 eV (57%) in RPBE. An apparent activation energy of sticking is only a rough measure of the saddle's energy from the gas. RPBE has no dispersion term, so can put a state that dispersion binds, as it does a large adsorbed molecule, far too high. The methods' agreement is therefore also counted without it."], "members": [{"member": "H", "r²SCAN+rVV10": 0.35, "HSE06-D3(BJ)": 0.44, "rev-vdW-DF2": 0.36, "RPBE": 0.39}, {"member": "none", "note": "Its own record lists a doubt.", "r²SCAN+rVV10": 0.62, "HSE06-D3(BJ)": 0.78, "rev-vdW-DF2": 0.68, "RPBE": 0.74}], "agreement": {"margin": 0.03, "all methods but RPBE": {"on_each_member's_sign": {"agree": 2, "disagree": 0}, "on_each_pair's_order": {"agree": 1, "disagree": 0}}, "all methods": {"on_each_member's_sign": {"agree": 2, "disagree": 0}, "on_each_pair's_order": {"agree": 1, "disagree": 0}}, "HSE06-D3(BJ) against r²SCAN+rVV10": {"on_each_member's_sign": {"agree": 2, "disagree": 0}, "on_each_pair's_order": {"agree": 1, "disagree": 0}, "mean_difference": 0.125, "mean_absolute_difference_as_percent_of_the_mean_size": 25.8, "mean_absolute_difference_in_changes_between_members_as_percent_of_their_mean_size": 25.9}, "rev-vdW-DF2 against r²SCAN+rVV10": {"on_each_member's_sign": {"agree": 2, "disagree": 0}, "on_each_pair's_order": {"agree": 1, "disagree": 0}, "mean_difference": 0.035, "mean_absolute_difference_as_percent_of_the_mean_size": 7.2, "mean_absolute_difference_in_changes_between_members_as_percent_of_their_mean_size": 18.5}, "RPBE against r²SCAN+rVV10": {"on_each_member's_sign": {"agree": 2, "disagree": 0}, "on_each_pair's_order": {"agree": 1, "disagree": 0}, "mean_difference": 0.08, "mean_absolute_difference_as_percent_of_the_mean_size": 16.5, "mean_absolute_difference_in_changes_between_members_as_percent_of_their_mean_size": 29.6}}}, {"quantity": "the saddle's energy from the gas, in eV", "methods_and_checks": ["Plane-wave PAW DFT on slabs in the DFT code, with no zero-point terms. A learned potential proposed the structures, r²SCAN+rVV10 converged them, and any other method is a single point on those. This sort of step missed our check against measurements. Against 3 measured activation energies of hydrides' and HCl's sticking on Si(001) and Ge(001), with zero-point terms added and the lowest of our mechanisms for each, r²SCAN+rVV10 was off by 0.33 eV on average (98% of their mean size), and too low in each. On the same structures the error was 0.26 eV (77%) in HSE06-D3(BJ), 0.21 eV (62%) in rev-vdW-DF2, 0.19 eV (57%) in RPBE. An apparent activation energy of sticking is only a rough measure of the saddle's energy from the gas. RPBE has no dispersion term, so can put a state that dispersion binds, as it does a large adsorbed molecule, far too high. The methods' agreement is therefore also counted without it."], "members": [{"member": "H", "r²SCAN+rVV10": -0.97, "HSE06-D3(BJ)": -0.94, "rev-vdW-DF2": -1.05, "RPBE": -0.62}, {"member": "none", "note": "Its own record lists a doubt.", "r²SCAN+rVV10": -1.05, "HSE06-D3(BJ)": -0.95, "rev-vdW-DF2": -0.82, "RPBE": -0.41}], "agreement": {"margin": 0.03, "all methods but RPBE": {"on_each_member's_sign": {"agree": 2, "disagree": 0}, "on_each_pair's_order": {"agree": 0, "disagree": 1}}, "all methods": {"on_each_member's_sign": {"agree": 2, "disagree": 0}, "on_each_pair's_order": {"agree": 0, "disagree": 1}}, "HSE06-D3(BJ) against r²SCAN+rVV10": {"on_each_member's_sign": {"agree": 2, "disagree": 0}, "on_each_pair's_order": {"agree": 0, "disagree": 0, "too_close_to_tell": 1}, "mean_difference": 0.065, "mean_absolute_difference_as_percent_of_the_mean_size": 6.4, "mean_absolute_difference_in_changes_between_members_as_percent_of_their_mean_size": 87.5}, "rev-vdW-DF2 against r²SCAN+rVV10": {"on_each_member's_sign": {"agree": 2, "disagree": 0}, "on_each_pair's_order": {"agree": 0, "disagree": 1}, "mean_difference": 0.075, "mean_absolute_difference_as_percent_of_the_mean_size": 15.3, "mean_absolute_difference_in_changes_between_members_as_percent_of_their_mean_size": 387.5}, "RPBE against r²SCAN+rVV10": {"on_each_member's_sign": {"agree": 2, "disagree": 0}, "on_each_pair's_order": {"agree": 0, "disagree": 1}, "mean_difference": 0.495, "mean_absolute_difference_as_percent_of_the_mean_size": 49.0, "mean_absolute_difference_in_changes_between_members_as_percent_of_their_mean_size": 362.5}}}, {"quantity": "the adsorption energy, in eV", "methods_and_checks": ["Plane-wave PAW DFT on slabs in the DFT code, with no zero-point terms. A learned potential proposed the structures, r²SCAN+rVV10 converged them, and any other method is a single point on those. This sort of step missed our check against measurements. Against 3 measured activation energies of hydrides' and HCl's sticking on Si(001) and Ge(001), with zero-point terms added and the lowest of our mechanisms for each, r²SCAN+rVV10 was off by 0.33 eV on average (98% of their mean size), and too low in each. On the same structures the error was 0.26 eV (77%) in HSE06-D3(BJ), 0.21 eV (62%) in rev-vdW-DF2, 0.19 eV (57%) in RPBE. An apparent activation energy of sticking is only a rough measure of the saddle's energy from the gas. RPBE has no dispersion term, so can put a state that dispersion binds, as it does a large adsorbed molecule, far too high. The methods' agreement is therefore also counted without it."], "members": [{"member": "H", "r²SCAN+rVV10": -1.32, "HSE06-D3(BJ)": -1.38, "rev-vdW-DF2": -1.42, "RPBE": -1.01}, {"member": "none", "note": "Its own record lists a doubt.", "r²SCAN+rVV10": -1.67, "HSE06-D3(BJ)": -1.73, "rev-vdW-DF2": -1.5, "RPBE": -1.15}], "agreement": {"margin": 0.03, "all methods but RPBE": {"on_each_member's_sign": {"agree": 2, "disagree": 0}, "on_each_pair's_order": {"agree": 1, "disagree": 0}}, "all methods": {"on_each_member's_sign": {"agree": 2, "disagree": 0}, "on_each_pair's_order": {"agree": 1, "disagree": 0}}, "HSE06-D3(BJ) against r²SCAN+rVV10": {"on_each_member's_sign": {"agree": 2, "disagree": 0}, "on_each_pair's_order": {"agree": 1, "disagree": 0}, "mean_difference": -0.06, "mean_absolute_difference_as_percent_of_the_mean_size": 4.0, "mean_absolute_difference_in_changes_between_members_as_percent_of_their_mean_size": 0.0}, "rev-vdW-DF2 against r²SCAN+rVV10": {"on_each_member's_sign": {"agree": 2, "disagree": 0}, "on_each_pair's_order": {"agree": 1, "disagree": 0}, "mean_difference": 0.035, "mean_absolute_difference_as_percent_of_the_mean_size": 9.0, "mean_absolute_difference_in_changes_between_members_as_percent_of_their_mean_size": 77.1}, "RPBE against r²SCAN+rVV10": {"on_each_member's_sign": {"agree": 2, "disagree": 0}, "on_each_pair's_order": {"agree": 1, "disagree": 0}, "mean_difference": 0.415, "mean_absolute_difference_as_percent_of_the_mean_size": 27.8, "mean_absolute_difference_in_changes_between_members_as_percent_of_their_mean_size": 60.0}}}, {"quantity": "the reaction energy, in eV", "methods_and_checks": ["Plane-wave PAW DFT on slabs in the DFT code, with no zero-point terms. A learned potential proposed the structures, r²SCAN+rVV10 converged them, and any other method is a single point on those. This sort of step missed our check against measurements. Against 3 measured activation energies of hydrides' and HCl's sticking on Si(001) and Ge(001), with zero-point terms added and the lowest of our mechanisms for each, r²SCAN+rVV10 was off by 0.33 eV on average (98% of their mean size), and too low in each. On the same structures the error was 0.26 eV (77%) in HSE06-D3(BJ), 0.21 eV (62%) in rev-vdW-DF2, 0.19 eV (57%) in RPBE. An apparent activation energy of sticking is only a rough measure of the saddle's energy from the gas. RPBE has no dispersion term, so can put a state that dispersion binds, as it does a large adsorbed molecule, far too high. The methods' agreement is therefore also counted without it."], "members": [{"member": "H", "r²SCAN+rVV10": -2.55, "HSE06-D3(BJ)": -2.5, "rev-vdW-DF2": -2.49, "RPBE": -2.12}, {"member": "none", "note": "Its own record lists a doubt.", "r²SCAN+rVV10": -2.61, "HSE06-D3(BJ)": -2.52, "rev-vdW-DF2": -2.31, "RPBE": -1.94}], "agreement": {"margin": 0.03, "all methods but RPBE": {"on_each_member's_sign": {"agree": 2, "disagree": 0}, "on_each_pair's_order": {"agree": 0, "disagree": 1}}, "all methods": {"on_each_member's_sign": {"agree": 2, "disagree": 0}, "on_each_pair's_order": {"agree": 0, "disagree": 1}}, "HSE06-D3(BJ) against r²SCAN+rVV10": {"on_each_member's_sign": {"agree": 2, "disagree": 0}, "on_each_pair's_order": {"agree": 0, "disagree": 0, "too_close_to_tell": 1}, "mean_difference": 0.07, "mean_absolute_difference_as_percent_of_the_mean_size": 2.7, "mean_absolute_difference_in_changes_between_members_as_percent_of_their_mean_size": 66.7}, "rev-vdW-DF2 against r²SCAN+rVV10": {"on_each_member's_sign": {"agree": 2, "disagree": 0}, "on_each_pair's_order": {"agree": 0, "disagree": 1}, "mean_difference": 0.18, "mean_absolute_difference_as_percent_of_the_mean_size": 7.0, "mean_absolute_difference_in_changes_between_members_as_percent_of_their_mean_size": 400.0}, "RPBE against r²SCAN+rVV10": {"on_each_member's_sign": {"agree": 2, "disagree": 0}, "on_each_pair's_order": {"agree": 0, "disagree": 1}, "mean_difference": 0.55, "mean_absolute_difference_as_percent_of_the_mean_size": 21.3, "mean_absolute_difference_in_changes_between_members_as_percent_of_their_mean_size": 400.0}}}]}